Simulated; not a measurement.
{"formula": "BaAu4In3", "space_group": "P4/mmm", "property": "relaxed structure and formation energy", "method": {"name": "r²SCAN", "program": "dft", "known_error": "On alloys and other crystals with few anions or none in our tests, it missed measured formation enthalpies by 0.05 eV per atom and volumes by 1.5% on average. Its competing phases and elements may have used any of our builds. Put on one zero, their energies agreed within 0.13 meV per atom in nine of ten, but about one magnetic run in fifty ended in another state."}, "notes": ["The values with spin–orbit coupling rest on a further run, with no atom moved. All the others leave it out.", "The hull is built from a list of measured and predicted phases of these elements, in the same method. Most of those were relaxed by a learned potential and then loosely by DFT, which in a few left the potential's cell as it was.", "In our tests the cohesive energies of 22 transition metals missed by 0.4 eV per atom on average, and a compound carries its elements' errors in proportion.", "The states at the Fermi level are averaged over about 0.1 eV.", "A label such as In1 counts that element's sites, in the structure's order.", "The formation energy is relative to bcc Ba, fcc Au and tetragonal In.", "Our list of phases has no other structure of this formula, so none was compared."], "values": {"formation_energy_eV_per_atom": -0.431, "energy_above_hull_meV_per_atom": 97, "cohesive_energy_eV_per_atom": 3.3, "band_gap_eV": 0.0, "states_at_fermi_level_per_eV_per_atom": 0.36, "unenhanced_sommerfeld_coefficient_mJ_per_K2_per_mol_of_atoms": 0.85, "density_g_per_cm3": 10.39, "volume_Å3_per_atom": 25.35, "magnetic_order": "none", "formation_energy_with_spin_orbit_eV_per_atom": -0.423, "band_gap_with_spin_orbit_eV": 0.0, "states_at_fermi_level_with_spin_orbit_per_eV_per_atom": 0.37, "dimensions_of_bonding": 3, "is_polar": false, "nearest_neighbours_Å": {"Au–In": 2.74, "Ba–Au": 3.57}, "neighbours": {"Ba": "8 Au at 3.57 Å and 10 In (8 at 3.89 and 2 at 3.93 Å)", "Au": "4 In (2 at 2.74 and 2 at 2.91 Å), 1 Au at 2.84 Å and 2 Ba at 3.57 Å", "In1": "8 Au at 2.91 Å and 2 Ba at 3.93 Å", "In2": "4 Au at 2.74 Å, 1 In at 2.97 Å and 4 Ba at 3.89 Å"}, "lowest_mixture_of_other_formulas": [{"formula": "BaAu3In3", "space_group": "Pmmn", "share_of_atoms": 0.583, "formation_energy_eV_per_atom": -0.584, "structure_is_by_analogy": true}, {"formula": "BaAu5In2", "space_group": "Pnma", "share_of_atoms": 0.333, "formation_energy_eV_per_atom": -0.493, "structure_is_by_analogy": true}, {"formula": "AuIn", "space_group": "Cmcm", "share_of_atoms": 0.083, "formation_energy_eV_per_atom": -0.28, "structure_is_from": "our own calculations"}], "energy_above_that_mixture_meV_per_atom": 97}, "structure": {"cell": {"a": 5.079, "c": 7.862}, "sites": [["Ba", "1a", 0, 0, 0], ["Au", "4i", 0, 0.5, 0.3191], ["In", "1b", 0, 0, 0.5], ["In", "2h", 0.5, 0.5, 0.1888]], "relaxed_in": "r²SCAN", "before_relaxation": {"source": "a calculated one from the Alexandria database", "space_group": "P4/mmm", "cell": {"a": 5.223, "c": 7.72}, "sites": [["Ba", "1a", 0, 0, 0], ["Au", "4i", 0, 0.5, 0.314], ["In", "1b", 0, 0, 0.5], ["In", "2h", 0.5, 0.5, 0.1965]]}}, "notes_on_the_results": {"notes": ["DFT reaches this structure both by itself and after a learned potential has taken the relaxation's first steps. No distortion of lower symmetry was looked for, except any that an order of spins or orbitals brings, so the crystal may be unstable against one.", "No lower state came from starting with parallel spins."]}, "run_times": {"relaxation_and_ground_state": ["The learned potential PET-MAD, first guess at the structure, which DFT may not use (8 atoms): 10 s on 4 vCPUs (Intel Xeon).", "r²SCAN single point, 6 runs (8 atoms): from 12 s (150 k-points, light settings) to 26 s (490 k-points) on 4 vCPUs (Intel Xeon), summing to 1.9 min.", "r²SCAN relaxation, 2 runs (8 atoms): 15 s (72 k-points, 4 steps) and 22 s (192 k-points, 7 steps) on 4 vCPUs.", "r²SCAN single point with band energies (8 atoms, 216 k-points, bands at 123 k-points): 7 s on 16 vCPUs (AMD EPYC).", "r²SCAN single point with density of states (8 atoms, 108 k-points, 864-point k-mesh for the density of states): 35 s on 4 vCPUs (Intel Xeon).", "r²SCAN+SOC single point with density of states (8 atoms, 108 k-points, 864-point k-mesh for the density of states): 17 s on 16 vCPUs (AMD EPYC).", "Together these used 19 vCPU-minutes."]}}